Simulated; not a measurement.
{"material": "R-3m LiPb(10-11) on Fm-3m TiC(100)", "family": "joints between two conductors", "design": {"substrate": "TiC", "film": "LiPb", "fit": 1}, "method": "One abrupt interface between two stoichiometric slabs in vacuum, at 0 K, with the film strained to the substrate. Indices are on the axes of each space group's standard setting. Each crystal was relaxed beforehand in r²SCAN+rVV10 in VASP. The learned potential PET-MAD ranked its faces and endings, and with D3 chose the arrangement, and but for magnetic metals and some other magnets set the film's thinning and inner displacements and each slab's far face, which DFT holds as they are. r²SCAN+rVV10 in our DFT code (PAW, 480 eV, dipole correction) relaxed up to 6 Å on each side of the interface, and the same atoms of each slab alone, for up to three pairs of endings. The values are those of the pair with the highest work of separation less the cost of its two cuts, which is the potential's less what the bare slabs gain in DFT.", "check_against_measurements": {"summary": "The works were compared with published values for 30 pairs. The 6 pairs of solid elements, whose values rest on estimated surface energies, were 0.27 J/m² off (root mean square), but the 24 of a metal on a carbide, nitride or boride, mostly measured as liquid drops and then raised by 28% (the median by which the solid metals' calculated surface energies exceed their liquids' measured surface tensions), were 1.3 J/m² too high on average, and their differences hardly beat predicting none (1.15 against 1.26 J/m²). The work functions of 41 faces, nearly all of elements, were 0.31 eV off, and 0.11 eV too low on average. Works between other compounds, and the distance, are unchecked. About a fifth of the library was added after this comparison: most of its magnets, ordered alloys and semimetals, every crystal of over 24 atoms, and those with Pr, Nd or a noble gas.", "properties": {"work of separation": {"bar": "missed, with an error in a change of 1.18 J/m², against a bar of 0.45 and 1.44 for predicting no change", "least_change_taken_as_resolved": "1.45 J/m²"}, "contact potential": {"bar": "missed, with an error in a change of 0.41 eV, against a bar of 0.30 and 0.82 for predicting no change", "least_change_taken_as_resolved": "0.45 eV"}}}, "warnings": ["Nothing tests how far the two crystals would react in time, or whether this interface could be grown. Other faces, endings or oxygen contents can give very different values."], "substrate": {"formula": "TiC", "space_group": "Fm-3m", "lattice_lengths_A": [4.326, 4.326, 4.326], "face": "(100)", "cells_in_the_ending": 1, "outer_planes_before_relaxing": "TiC, TiC at 2.2 Å", "on_the_relaxed_bare_face": "each element's outermost atom lies at a depth of 0.0 Å for C and 0.1 Å for Ti", "bare_work_function_eV": 4.58}, "film": {"formula": "LiPb", "space_group": "R-3m", "lattice_lengths_A": [4.973, 4.973, 6.115], "face": "(10-11)", "cells_in_the_ending": 1, "outer_planes_before_relaxing": "Li, Pb at 1.8 Å", "on_the_relaxed_bare_face": "each element's outermost atom lies at a depth of 0.0 Å for Li and 1.6 Å for Pb", "note": "The lattice lengths are the unstrained crystal's, and the bare levels the strained film's.", "bare_work_function_eV": 2.69}, "fit": "4 cells of LiPb(10-11) on 5 of TiC(100), with [01-1-1] along [01-3], in 46.8 Å² and 92 atoms; the film is strained by −2.7% and −3.0% in the plane and +4.5% along its normal", "values": {"work_of_separation_J_per_m2": 1.37, "shortest_distance_across_A": 2.13, "contact_potential_eV": -1.89}, "standard_errors": {}, "definitions": {"work_of_separation_J_per_m2": "The energy to part the interface into two relaxed slabs, with the film still strained.", "shortest_distance_across_A": "The shortest distance between an atom of the substrate and one of the film.", "contact_potential_eV": "The film's work function less the substrate's, on the bare faces that join."}, "search": ["the learned potential PET-MAD, with D3's dispersion, relaxed 32 placings of 2 pairs of endings, and has a work of separation of 1.73 J/m² for this one", "TiC ends, before relaxing and in one cell of its face, in TiC, TiC at 2.2 Å", "LiPb ends, before relaxing and in one cell of its face, in Li, Pb at 1.8 Å"], "other_endings": ["in the same DFT with LiPb ending in Pb, Li at 1.8 Å, which ranks 0.11 J/m² behind: contact potential −0.51 eV and work of separation 1.26 J/m², with a bare work function of 4.07 eV for LiPb and Pb–C nearest across (its joined cell's furthest atom, of Pb, moved 0.64 Å)"], "bonding": "shortest distance across 2.13 Å (Li–C, the film's atom first); contacts within 1.17 times their covalent radii and 0.7 Å of both atoms' shortest: Li–C 8.5 per nm² at 2.13 Å", "structure": {"cell_A": [[3.059, 6.118, 0.0], [-6.118, 3.059, 0.0], [0.0, 0.0, 40.32]], "symbols": "Ti C Ti C Ti C Ti C Ti C Ti C Ti C Ti C Ti C Ti C Ti C Ti C Ti C Ti C Ti C Ti C Ti C Ti C Ti C Ti C Ti C Ti C Ti C Ti C Ti C Ti C Ti C Ti C Ti C Ti C Pb Li Pb Li Pb Li Pb Li Pb Li Pb Li Pb Li Pb Li Pb Li Pb Li Pb Li Pb Li Pb Li Pb Li Pb Li Pb Li", "substrate_atoms": 60, "positions_from_the_learned_potential_A": [[-1.53, 4.59, 7.48], [-3.06, 3.06, 7.38], [-3.06, 3.06, 9.57], [-1.53, 4.59, 9.55], [-1.53, 4.59, 11.71], [-3.06, 3.06, 11.71], [-3.06, 3.06, 13.86], [-1.53, 4.59, 13.88], [-1.52, 4.59, 16.01], [-3.06, 3.06, 16.04], [-3.05, 3.07, 18.07], [-1.54, 4.6, 18.24], [-1.53, 7.65, 7.48], [-3.06, 6.12, 7.38], [-3.06, 6.12, 9.57], [-1.53, 7.65, 9.55], [-1.53, 7.65, 11.71], [-3.06, 6.12, 11.71], [-3.06, 6.12, 13.86], [-1.53, 7.64, 13.88], [-1.52, 7.64, 16.01], [-3.06, 6.12, 16.04], [-3.07, 6.12, 18.07], [-1.52, 7.66, 18.24], [-4.59, 4.59, 7.48], [3.06, 6.12, 7.38], [-0.0, 0.0, 9.57], [-4.59, 4.59, 9.55], [-4.59, 4.59, 11.71], [3.06, 6.12, 11.71], [-0.0, 0.0, 13.86], [-4.59, 4.59, 13.88], [-4.59, 4.59, 16.0], [-3.06, 9.17, 16.04], [-6.1, 3.05, 18.07], [-4.59, 4.59, 18.21], [1.53, 4.59, 7.48], [-0.0, 3.06, 7.38], [-0.0, 3.06, 9.57], [1.53, 4.59, 9.55], [1.53, 4.59, 11.71], [-0.0, 3.06, 11.71], [-0.0, 3.06, 13.86], [1.53, 4.59, 13.88], [1.53, 4.59, 16.01], [-0.0, 3.06, 16.04], [-0.0, 3.04, 18.07], [1.52, 4.58, 18.24], [-1.53, 1.53, 7.48], [-0.0, 6.12, 7.38], [-0.0, 6.12, 9.57], [-1.53, 1.53, 9.55], [-1.53, 1.53, 11.71], [-0.0, 6.12, 11.71], [0.0, 6.12, 13.86], [-1.53, 1.53, 13.88], [-1.53, 1.52, 16.01], [-0.0, 6.11, 16.06], [0.0, 6.12, 18.12], [-1.52, 1.52, 18.24], [-3.09, 7.64, 32.94], [0.74, 3.82, 31.12], [-3.08, 7.64, 29.45], [0.74, 3.81, 27.66], [-3.09, 7.64, 25.82], [0.74, 3.81, 24.01], [-3.08, 7.64, 22.39], [1.31, 4.25, 20.29], [-4.62, 4.59, 32.94], [-0.79, 0.76, 31.12], [-4.61, 4.58, 29.45], [-0.79, 0.75, 27.66], [-4.62, 4.58, 25.82], [-0.78, 0.78, 24.03], [-4.6, 4.58, 22.04], [-1.2, 1.3, 20.29], [-0.03, 6.12, 32.94], [-2.32, 5.35, 31.12], [-0.03, 6.11, 29.45], [-2.32, 5.34, 27.66], [-0.03, 6.11, 25.82], [-2.31, 5.33, 24.03], [-0.01, 6.12, 22.19], [-1.84, 4.8, 20.29], [-1.56, 3.06, 32.94], [-3.85, 2.29, 31.12], [-1.56, 3.05, 29.45], [-3.85, 2.28, 27.66], [-1.56, 3.05, 25.82], [-3.87, 2.28, 24.05], [-1.6, 3.04, 22.39], [-1.32, 7.97, 20.29]], "relaxed_positions_A": [[-1.53, 4.59, 7.48], [-3.06, 3.06, 7.38], [-3.06, 3.06, 9.57], [-1.53, 4.59, 9.55], [-1.53, 4.59, 11.71], [-3.06, 3.06, 11.71], [-3.06, 3.06, 13.86], [-1.53, 4.59, 13.89], [-1.53, 4.59, 16.0], [-3.05, 3.06, 16.05], [-3.05, 3.07, 18.09], [-1.54, 4.6, 18.25], [-1.53, 7.65, 7.48], [-3.06, 6.12, 7.38], [-3.06, 6.12, 9.57], [-1.53, 7.65, 9.55], [-1.53, 7.65, 11.71], [-3.06, 6.12, 11.71], [-3.06, 6.12, 13.86], [-1.53, 7.65, 13.89], [-1.53, 7.65, 16.0], [-3.06, 6.12, 16.05], [-3.08, 6.13, 18.09], [-1.52, 7.66, 18.25], [-4.59, 4.59, 7.48], [3.06, 6.12, 7.38], [-0.0, 0.0, 9.57], [-4.59, 4.59, 9.55], [-4.59, 4.59, 11.71], [3.06, 6.12, 11.71], [-0.0, -0.0, 13.86], [-4.59, 4.59, 13.89], [-4.59, 4.59, 16.0], [-3.06, 9.17, 16.05], [-6.1, 3.05, 18.09], [-4.59, 4.59, 18.22], [1.53, 4.59, 7.48], [-0.0, 3.06, 7.38], [-0.0, 3.06, 9.57], [1.53, 4.59, 9.55], [1.53, 4.59, 11.71], [-0.0, 3.06, 11.71], [-0.0, 3.06, 13.86], [1.53, 4.59, 13.89], [1.52, 4.59, 16.0], [-0.01, 3.06, 16.05], [-0.01, 3.04, 18.09], [1.52, 4.58, 18.25], [-1.53, 1.53, 7.48], [-0.0, 6.12, 7.38], [-0.0, 6.12, 9.57], [-1.53, 1.53, 9.55], [-1.53, 1.53, 11.71], [-0.0, 6.12, 11.71], [-0.0, 6.12, 13.86], [-1.53, 1.53, 13.89], [-1.53, 1.53, 16.0], [-0.0, 6.12, 16.06], [-0.0, 6.12, 18.12], [-1.52, 1.52, 18.25], [-3.07, 7.65, 33.04], [0.76, 3.83, 31.22], [-3.07, 7.64, 29.56], [0.76, 3.82, 27.76], [-3.07, 7.64, 25.92], [0.78, 3.81, 24.07], [-3.06, 7.64, 22.33], [1.24, 4.25, 20.34], [-4.6, 4.59, 33.04], [-0.77, 0.77, 31.22], [-4.6, 4.58, 29.56], [-0.77, 0.76, 27.76], [-4.6, 4.58, 25.92], [-0.77, 0.78, 24.06], [-4.6, 4.58, 22.1], [-1.2, 1.23, 20.34], [-0.01, 6.12, 33.04], [-2.3, 5.36, 31.22], [-0.01, 6.11, 29.56], [-2.3, 5.35, 27.76], [-0.01, 6.11, 25.92], [-2.32, 5.32, 24.07], [-0.01, 6.11, 22.29], [-1.88, 4.87, 20.34], [-1.54, 3.06, 33.04], [-3.83, 2.3, 31.22], [-1.54, 3.06, 29.56], [-3.83, 2.29, 27.76], [-1.54, 3.05, 25.92], [-3.86, 2.3, 24.07], [-1.53, 3.06, 22.33], [-1.24, 7.99, 20.34]], "largest_force_eV_per_A": 0.043}, "run_times": ["structure search with the learned potential PET-MAD and D3 (92 atoms): 118 s on 16 vCPUs (AMD EPYC).", "r²SCAN+rVV10 relaxation of a slab in our DFT code, 5 runs (32 to 92 atoms): 29 to 119 s each on 16 vCPUs (AMD EPYC, Intel Xeon).", "r²SCAN+rVV10 single point of a slab in our DFT code, 5 runs (32 to 92 atoms): 20 to 191 s each on 16 vCPUs (AMD EPYC, Intel Xeon)."]}